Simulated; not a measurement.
{"material": "amorphous SiO₂/largely crystalline HfO₂ with an oxide layer of 75% Ge and 25% Ti", "family": "dipole layers between amorphous silica and largely crystalline hafnia", "design": {"dopant": "Ge", "codopant": "Ti", "share": 25}, "added_cations_1e14_per_cm2": {"Ge": 5.44, "Ti": 1.81}, "method": "Learned potentials made this structure. NEP89 quenched the two films, and PET-MAD relaxed them, and then, with every mass set to 25 u, melted the middle of the stack at 5000 K, held it at 3200 K for 4.5 ps, cooled it to 1400 K in 9 ps and then to 100 K, and relaxed it. r²SCAN at 500 eV (PAW, Γ point, dipole correction) then relaxed it for up to 12 steps, towards 0.12 eV/Å. Atoms tagged 0 stayed where the potentials put them, and those tagged 2 moved as one body. The undoped stacks' and crystalline oxides' values were calculated beforehand in the DFT code, with the same PAW files. A threshold shift is the vacuum step of a blank, which is the same stack with a layer of HfO₂, less this stack's.", "check_against_measurements": "This method missed its check: for six elements, differences between mean shifts were 0.32 V off, where 0.25 was allowed and predicting no change gives 0.44. That supports a large change's direction, and not its size. The other quantities are unchecked. No measured shift was compared for Ge. Measured with Ti alone, in other stacks: about +0.25 V for 1 nm of its oxide (Maeng et al., Applied Physics Letters 96, 082905, 2010).", "limits": "There is no silicon channel, gate metal or fixed charge, and the layer was put at the interface by hand. The potentials have no explicit long-range electrostatics. PET-MAD's energies favour large dipoles more than r²SCAN's do, so it probably exaggerates differences between layers. The slab's free faces can set its gap. The melt's height is fixed by an assumed volume for each oxide, which the added thickness mostly repeats.", "note": "This is one small glass. Its step scatters from glass to glass by 0.6 to 1.2 V, depending on the layer, so only the mean of many is a prediction. A state's shares are as the DFT code divides it among the atoms, and another division would give other shares.", "zero_of_the_shifts": "The blank only adds HfO₂ to HfO₂, which should shift nothing, yet its vacuum step lies 0.26 ± 0.05 V from that of the stack with no layer, for an unknown cause. So the zero of these shifts is unsure by about that much, and those from the blank were mostly more negative than the measured ones. This layer's mean shift is negative from the blank and positive from the stack with no layer, so the calculation doesn't show which way it moves a threshold.", "threshold_shift_of_all_cells_V": {"mean": -0.03, "standard_error": 0.064, "cells": 124, "mean_from_the_stack_with_no_layer": 0.237}, "r2SCAN": {"vacuum_step_hafnia_less_silica_eV": -1.789, "slab_gap_eV": 3.621, "highest_filled_state_shares": {"Si": 0.0, "O": 0.96, "Hf": 0.03, "Ti": 0.0, "Ge": 0.0}, "lowest_empty_state_shares": {"Si": 0.01, "O": 0.23, "Hf": 0.01, "Ti": 0.72, "Ge": 0.04}, "threshold_shift_V": 0.316, "largest_force_left_eV_per_angstrom": 0.109, "dopants": {"Ge": {"effective_coordination_number": 3.97, "oxygen_bond_angstrom": 1.762, "share_of_its_oxygens_on_Si": 0.14, "share_of_its_oxygens_on_Hf": 0.67}, "Ti": {"effective_coordination_number": 3.94, "oxygen_bond_angstrom": 1.828, "share_of_its_oxygens_on_Si": 0.5, "share_of_its_oxygens_on_Hf": 0.25}}, "Si_O_Si_bridges": 43, "oxygens_on_one_Si": 10, "O_O_bonds": 0}, "structure_from_the_learned_potentials": {"cell_angstrom": [10.5, 10.5, 29.0], "elements": "Si Si O O O O O Si O O Si O O O Si O O O Si O O Si Si O O O O Si O O O O Si O Si O Si O Si O O O O O Si O Si Si Si O O Si Si O O O O O O Si O O O O O Si O Si Si O Si O O O O Hf O Hf Hf Hf O O O O O O Hf Hf Hf O O O Hf Hf Hf O O O O O Hf O O O O Hf Hf O O Hf O Hf O O O Hf Hf O O O Hf Hf O O Hf O Hf Hf O Hf O Hf O O O O O O O O O O O O O O Ti O O O O O O Ge O O Ge O O Ti O O Ge Ge O Ge O Ge", "tags": "000111010100000011001001000110110001111011011111100000000101101100010110222122122112112112122112112122221111222212121212121111222122111111112222111111111111111111111111", "positions_angstrom": [[7.484, 8.54, 6.151], [7.099, 0.85, 6.139], [1.597, 6.34, 5.808], [5.8, 0.1, 11.761], [5.345, 4.533, 11.945], [8.395, 0.193, 11.395], [4.735, 9.194, 8.817], [1.392, 8.08, 11.11], [6.748, 2.186, 5.273], [0.062, 1.484, 11.068], [2.865, 2.581, 6.276], [6.34, 3.605, 7.383], [8.898, 7.745, 6.197], [1.711, 3.65, 5.839], [1.023, 4.974, 6.45], [5.766, 0.5, 7.039], [4.081, 4.071, 14.414], [9.972, 3.465, 13.232], [5.43, 6.338, 5.914], [4.28, 2.982, 5.636], [6.818, 2.431, 11.005], [6.027, 9.98, 8.289], [9.657, 0.68, 7.969], [10.272, 4.371, 9.983], [5.428, 6.012, 7.529], [2.886, 7.628, 7.765], [1.308, 4.886, 8.052], [5.082, 2.745, 14.155], [0.978, 6.649, 10.432], [9.919, 5.189, 6.258], [6.743, 0.37, 9.398], [1.472, 4.689, 14.675], [6.574, 5.019, 8.166], [10.076, 2.051, 8.764], [5.82, 3.424, 5.842], [1.89, 2.963, 10.088], [6.981, 0.802, 10.924], [4.438, 2.012, 12.853], [2.834, 4.314, 15.474], [6.456, 7.503, 5.484], [3.637, 1.072, 10.463], [10.194, 6.216, 13.45], [7.07, 8.876, 7.699], [3.592, 9.979, 12.795], [5.856, 3.713, 10.665], [6.66, 4.773, 9.74], [10.437, 4.723, 14.125], [4.285, 0.666, 11.941], [9.882, 0.01, 10.77], [3.097, 2.569, 7.875], [2.08, 8.963, 5.679], [1.762, 10.338, 6.509], [2.645, 7.499, 6.16], [8.332, 1.097, 7.159], [2.472, 10.2, 7.953], [7.482, 9.965, 5.339], [10.321, 6.966, 8.209], [2.531, 8.729, 10.15], [4.007, 6.961, 5.471], [0.458, 5.709, 9.215], [0.447, 9.353, 16.913], [2.395, 1.121, 5.755], [9.643, 10.125, 9.191], [4.554, 3.348, 9.797], [0.201, 0.15, 6.839], [9.241, 6.435, 7.087], [7.943, 5.784, 7.779], [0.286, 2.775, 10.021], [3.154, 8.936, 8.687], [0.209, 9.211, 11.335], [3.282, 2.414, 9.511], [5.884, 4.93, 5.186], [5.478, 4.194, 21.797], [5.481, 7.695, 21.79], [8.006, 0.701, 21.991], [10.265, 7.534, 19.821], [8.003, 7.699, 21.988], [4.222, 0.694, 23.374], [5.296, 0.544, 19.697], [9.472, 4.197, 23.386], [2.752, 7.691, 21.981], [8.696, 8.482, 18.906], [3.687, 10.006, 19.504], [0.231, 0.707, 21.793], [9.208, 5.943, 20.254], [1.344, 6.037, 20.128], [4.223, 4.192, 23.38], [8.615, 2.555, 14.478], [2.399, 9.518, 18.099], [5.512, 2.446, 23.754], [3.569, 4.815, 19.01], [0.227, 4.195, 21.803], [9.472, 7.698, 23.375], [9.249, 7.859, 17.036], [10.193, 4.332, 19.691], [3.072, 2.44, 23.809], [1.198, 4.416, 18.194], [1.358, 2.544, 20.139], [0.263, 9.449, 23.737], [6.619, 2.394, 20.063], [1.64, 9.445, 22.27], [0.23, 7.693, 21.792], [2.756, 0.698, 21.984], [3.073, 9.442, 23.795], [7.743, 6.572, 17.728], [0.148, 0.936, 19.678], [5.357, 4.129, 19.634], [9.292, 2.468, 19.914], [8.322, 5.952, 23.808], [9.475, 0.698, 23.378], [5.482, 0.705, 21.795], [1.636, 2.445, 22.283], [2.732, 3.027, 16.412], [5.511, 9.446, 23.742], [9.287, 0.844, 18.049], [6.888, 5.947, 22.28], [2.514, 2.788, 18.366], [8.003, 4.198, 22.0], [6.337, 4.02, 17.929], [3.073, 5.947, 23.806], [6.678, 7.587, 19.142], [6.89, 9.449, 22.278], [0.148, 6.846, 17.939], [8.619, 9.64, 15.982], [7.846, 2.416, 18.324], [4.198, 2.328, 19.305], [4.22, 7.692, 23.37], [1.635, 5.942, 22.282], [8.324, 9.448, 23.806], [7.67, 4.936, 16.556], [0.262, 5.949, 23.754], [6.888, 2.448, 22.285], [4.866, 7.025, 13.009], [8.894, 4.156, 18.108], [6.526, 9.44, 20.1], [6.175, 0.732, 17.799], [6.381, 5.889, 20.118], [5.89, 5.863, 15.499], [1.509, 1.004, 18.14], [3.686, 10.228, 16.764], [8.324, 2.447, 23.814], [5.511, 5.946, 23.746], [0.264, 2.444, 23.757], [2.752, 4.194, 21.997], [7.45, 5.938, 12.988], [6.539, 3.496, 14.038], [3.584, 8.226, 13.413], [8.218, 8.62, 13.383], [2.649, 7.539, 18.178], [5.066, 1.761, 15.412], [7.693, 0.887, 13.897], [6.006, 9.577, 15.269], [3.255, 5.581, 16.477], [8.633, 6.953, 13.738], [0.9, 9.455, 19.885], [2.063, 7.731, 12.552], [7.581, 9.805, 14.514], [3.679, 7.884, 15.219], [8.474, 6.859, 15.474], [5.777, 5.47, 13.42], [5.274, 7.542, 17.724], [9.301, 4.493, 15.32], [5.248, 0.306, 16.324], [4.586, 6.816, 16.282], [10.14, 1.438, 15.302], [2.211, 5.897, 18.519], [7.794, 2.704, 16.312], [9.972, 0.267, 16.515]]}, "structure_after_r2SCAN": {"cell_angstrom": [10.5, 10.5, 29.0], "elements": "Si Si O O O O O Si O O Si O O O Si O O O Si O O Si Si O O O O Si O O O O Si O Si O Si O Si O O O O O Si O Si Si Si O O Si Si O O O O O O Si O O O O O Si O Si Si O Si O O O O Hf O Hf Hf Hf O O O O O O Hf Hf Hf O O O Hf Hf Hf O O O O O Hf O O O O Hf Hf O O Hf O Hf O O O Hf Hf O O O Hf Hf O O Hf O Hf Hf O Hf O Hf O O O O O O O O O O O O O O Ti O O O O O O Ge O O Ge O O Ti O O Ge Ge O Ge O Ge", "tags": "000111010100000011001001000110110001111011011111100000000101101100010110222122122112112112122112112122221111222212121212121111222122111111112222111111111111111111111111", "positions_angstrom": [[7.484, 8.54, 6.151], [7.099, 0.85, 6.139], [1.597, 6.34, 5.808], [5.658, 0.204, 11.808], [5.159, 4.68, 11.882], [8.293, 0.296, 11.426], [4.735, 9.194, 8.817], [1.277, 8.134, 11.063], [6.748, 2.186, 5.273], [-0.028, 1.548, 11.091], [2.865, 2.581, 6.276], [6.34, 3.605, 7.383], [8.898, 7.745, 6.197], [1.711, 3.65, 5.839], [1.023, 4.974, 6.45], [5.766, 0.5, 7.039], [3.574, 4.242, 14.324], [9.441, 3.786, 13.215], [5.43, 6.338, 5.914], [4.28, 2.982, 5.636], [6.678, 2.507, 11.048], [6.027, 9.98, 8.289], [9.657, 0.68, 7.969], [10.227, 4.395, 9.962], [5.428, 6.012, 7.529], [2.886, 7.628, 7.765], [1.308, 4.886, 8.052], [4.638, 2.963, 14.138], [0.926, 6.67, 10.425], [9.919, 5.189, 6.258], [6.666, 0.391, 9.436], [0.991, 4.91, 14.638], [6.574, 5.019, 8.166], [10.076, 2.051, 8.764], [5.82, 3.424, 5.842], [1.84, 2.995, 10.089], [6.859, 0.876, 10.956], [4.207, 2.17, 12.791], [2.363, 4.55, 15.417], [6.456, 7.503, 5.484], [3.582, 1.119, 10.403], [9.777, 6.539, 13.49], [7.07, 8.876, 7.699], [3.358, 10.154, 12.748], [5.752, 3.806, 10.668], [6.623, 4.811, 9.746], [9.955, 5.016, 14.125], [4.139, 0.79, 11.92], [9.772, 0.082, 10.78], [3.097, 2.569, 7.875], [2.08, 8.963, 5.679], [1.762, 10.338, 6.509], [2.645, 7.499, 6.16], [8.332, 1.097, 7.159], [2.472, 10.2, 7.953], [7.482, 9.965, 5.339], [10.321, 6.966, 8.209], [2.475, 8.741, 10.14], [4.007, 6.961, 5.471], [0.442, 5.715, 9.204], [-0.081, 9.66, 16.933], [2.395, 1.121, 5.755], [9.547, 10.161, 9.208], [4.476, 3.428, 9.778], [0.201, 0.15, 6.839], [9.241, 6.435, 7.087], [7.943, 5.784, 7.779], [0.24, 2.804, 10.02], [3.154, 8.936, 8.687], [0.104, 9.271, 11.303], [3.232, 2.468, 9.494], [5.884, 4.93, 5.186], [4.7, 4.516, 21.808], [4.702, 8.017, 21.802], [7.227, 1.023, 22.003], [9.606, 7.866, 19.823], [7.224, 8.021, 22.0], [3.443, 1.017, 23.386], [4.638, 0.854, 19.705], [8.693, 4.519, 23.398], [1.973, 8.014, 21.993], [8.08, 8.821, 18.884], [3.018, 10.331, 19.571], [-0.548, 1.03, 21.804], [8.524, 6.275, 20.214], [0.652, 6.345, 20.15], [3.444, 4.515, 23.391], [8.151, 2.857, 14.49], [1.829, 9.813, 18.107], [4.733, 2.769, 23.766], [2.896, 5.125, 18.997], [-0.551, 4.517, 21.815], [8.693, 8.02, 23.386], [8.679, 8.197, 17.024], [9.512, 4.638, 19.697], [2.294, 2.763, 23.82], [0.538, 4.74, 18.18], [0.652, 2.882, 20.131], [-0.515, 9.772, 23.749], [5.93, 2.716, 20.079], [0.861, 9.768, 22.281], [-0.549, 8.016, 21.804], [1.977, 1.02, 21.995], [2.294, 9.765, 23.807], [7.171, 6.883, 17.706], [-0.505, 1.246, 19.676], [4.7, 4.437, 19.605], [8.603, 2.751, 19.914], [7.543, 6.275, 23.819], [8.696, 1.021, 23.389], [4.704, 1.027, 21.806], [0.857, 2.767, 22.294], [2.212, 3.318, 16.426], [4.732, 9.768, 23.753], [8.699, 1.149, 18.02], [6.109, 6.269, 22.291], [1.862, 3.11, 18.355], [7.224, 4.52, 22.012], [5.734, 4.318, 17.924], [2.294, 6.27, 23.817], [6.094, 7.868, 19.13], [6.112, 9.772, 22.29], [-0.432, 7.189, 17.95], [8.153, 9.961, 15.928], [7.2, 2.704, 18.323], [3.535, 2.64, 19.287], [3.442, 8.014, 23.381], [0.857, 6.264, 22.294], [7.546, 9.77, 23.818], [7.14, 5.225, 16.55], [-0.517, 6.272, 23.765], [6.109, 2.771, 22.296], [4.565, 7.214, 12.99], [8.265, 4.458, 18.13], [5.844, 9.736, 20.098], [5.606, 1.046, 17.824], [5.687, 6.202, 20.117], [5.426, 6.092, 15.467], [0.898, 1.297, 18.154], [3.183, 10.481, 16.816], [7.545, 2.77, 23.825], [4.733, 6.268, 23.758], [-0.515, 2.767, 23.768], [1.973, 4.516, 22.008], [7.108, 6.146, 12.997], [6.079, 3.753, 14.093], [3.302, 8.424, 13.386], [7.722, 8.894, 13.372], [2.056, 7.824, 18.192], [4.537, 2.029, 15.43], [7.257, 1.185, 13.857], [5.54, 9.884, 15.27], [2.79, 5.839, 16.363], [8.2, 7.252, 13.744], [0.245, 9.77, 19.925], [1.829, 7.818, 12.557], [7.099, 10.11, 14.478], [3.302, 8.179, 15.188], [7.978, 7.166, 15.469], [5.437, 5.653, 13.371], [4.705, 7.797, 17.707], [8.82, 4.797, 15.332], [4.729, 0.572, 16.332], [4.113, 7.041, 16.239], [9.678, 1.775, 15.327], [1.526, 6.219, 18.556], [7.283, 3.0, 16.315], [9.479, 0.593, 16.525]]}, "run_times": ["melt and quench of 2 cells with the learned potential PET-MAD, 64 runs (168 atoms): 2,478 to 6,967 s each on 4 vCPUs (AMD EPYC, Intel Xeon).", "r²SCAN relaxation, 127 runs (168 atoms): 91 to 1,007 s each on 16 vCPUs (AMD EPYC, Intel Xeon).", "HSE06 single point, 4 runs (168 atoms): 656 to 1,028 s each on 16 vCPUs (AMD EPYC, Intel Xeon)."]}